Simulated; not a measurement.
{"formula": "BaCu2(TeO3)2Cl2", "space_group": "P2_1", "property": "electronic permittivity and Born charges", "method": {"name": "HSE06 perturbation theory, with the ions held, on the structure from r²SCAN, in its magnetic order", "program": "dft", "known_error": "In our tests of HSE06 on 15 magnetic insulators, beside four in which it gave no value or didn't finish, the electronic permittivity was typically 6% from the measured one, and no crystal's mean error was much over 10%, except in two compounds of Eu, whose values were 20 and 51% too high."}, "notes": ["The indices and the reflectance, at normal incidence, hold well below the gap and above the vibrations, and the polarisability is by Clausius and Mossotti's relation. A single permittivity is a mean over directions, and the single index and the reflectance follow from the mean electronic permittivity. The principal indices are listed lowest first, and the birefringence is their spread.", "Tensors have x along a and y in the plane of a and b, and a Born tensor is that of the atom at its site's listed position, with a row for each direction of the field. An element's sites are numbered in the structure's order.", "The structure's stability wasn't tested in HSE06.", "The values leave out spin–orbit coupling.", "The remaining notes are on the crystal's structure and ground state.", "r²SCAN can choose the wrong magnetic order, or give one to a crystal that really has none."], "caution": "Some of these results are doubtful; see the notes after them.", "values": {"electronic_permittivity": 3.74, "refractive_index": 1.93, "principal_refractive_indices": [1.924, 1.93, 1.949], "birefringence": 0.024, "reflectance_below_the_gap": 0.101, "electronic_polarisability_Å3_per_formula_unit": 26.1, "electronic_permittivity_tensor": [[3.79, 0, 0.02], [0, 3.7, 0], [0.02, 0, 3.73]], "born_charges_e": [{"site": "Ba", "mean": 2.82, "tensor": [[3.17, -0.04, -0.07], [0.18, 2.64, 0.13], [0.06, 0.17, 2.63]]}, {"site": "Cu1", "mean": 2.11, "tensor": [[2.11, 0.25, 0.09], [0.01, 2.31, -0.62], [0.1, -0.54, 1.92]]}, {"site": "Cu2", "mean": 2.02, "tensor": [[2.05, 0.09, 0.14], [0.09, 1.69, -0.89], [-0.31, -0.76, 2.33]]}, {"site": "Te1", "mean": 3.41, "tensor": [[3.79, -0.34, -0.51], [-0.4, 2.9, -0.77], [0.07, -0.85, 3.54]]}, {"site": "Te2", "mean": 3.74, "tensor": [[3.55, -0.29, 0.59], [-0.13, 4.0, -1.08], [0.25, -0.88, 3.66]]}, {"site": "Cl1", "mean": -1.47, "tensor": [[-1.16, 0, 0.32], [-0.04, -1.58, -0.03], [0.32, 0.06, -1.67]]}, {"site": "Cl2", "mean": -1.31, "tensor": [[-1.41, 0.14, 0.01], [0.15, -1.37, -0.07], [0.02, -0.11, -1.16]]}, {"site": "O1", "mean": -2.15, "tensor": [[-3.55, 0.61, -0.63], [0, -1.65, 0.25], [-0.49, 0.47, -1.24]]}, {"site": "O2", "mean": -1.9, "tensor": [[-1.72, -0.22, 0.88], [-0.28, -1.29, 0.68], [0.41, 0.13, -2.69]]}, {"site": "O3", "mean": -1.75, "tensor": [[-1.18, 0.72, -0.13], [0.39, -2.27, 0.19], [-0.32, 0.74, -1.79]]}, {"site": "O4", "mean": -1.8, "tensor": [[-1.84, 0.19, 0.53], [0, -1.54, 0.4], [0.29, 0.1, -2.03]]}, {"site": "O5", "mean": -1.9, "tensor": [[-1.65, -0.76, -0.53], [-0.57, -2.58, -0.08], [-0.25, 0.43, -1.47]]}, {"site": "O6", "mean": -1.81, "tensor": [[-2.14, -0.23, -0.69], [-0.37, -1.25, -0.89], [-0.13, -0.37, -2.05]]}]}, "structure": {"cell": {"a": 7.449, "b": 7.489, "c": 8.285, "beta": 97.67}, "sites": [["Ba", "2a", 0.1374, 0, 0.0673], ["Cu", "2a", 0.3095, 0.0272, 0.5976], ["Cu", "2a", 0.36, 0.4989, 0.086], ["Te", "2a", 0.1324, 0.3709, 0.3917], ["Te", "2a", 0.342, 0.6515, 0.767], ["Cl", "2a", 0.1104, 0.2578, 0.7616], ["Cl", "2a", 0.4529, 0.7312, 0.379], ["O", "2a", 0.1228, 0.8456, 0.6336], ["O", "2a", 0.1557, 0.3865, 0.1679], ["O", "2a", 0.1847, 0.1253, 0.3988], ["O", "2a", 0.1988, 0.6624, 0.9412], ["O", "2a", 0.4468, 0.886, 0.7677], ["O", "2a", 0.477, 0.068, 0.066]], "relaxed_in": "r²SCAN", "starting_structure": "a calculated one from the Materials Project"}, "ground_state": {"method": "r²SCAN", "program": "dft", "energy_above_hull_meV_per_atom": 0, "magnetic_order": "ferrimagnetic"}, "notes_on_the_results": {"notes": ["Where the gap without exact exchange is narrow or closed, as it is here, HSE06's electronic permittivity can be far off.", "The remaining notes are on the crystal's structure and ground state.", "Its opposed Cu moments are equal, as in an antiferromagnet, and it counts as ferrimagnetic only because no symmetry relates their sites.", "Without a U, the gap in r²SCAN of a compound with moments on an open d shell can be several times too narrow."]}, "run_times": {"this_property": ["HSE06 single point (26 atoms, 3×3×3 k-mesh, spin-polarised): 69 s on 16 vCPUs (AMD EPYC).", "HSE06 DFPT permittivity and Born charges with their ground state (26 atoms, 3×3×3 k-mesh, further k-points of its own for the field's response, spin-polarised): 8.4 min on 32 vCPUs (AMD EPYC).", "Together these used 4.8 vCPU-hours."]}}